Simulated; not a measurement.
{"formula": "VWO4", "space_group": "I4_1md", "property": "magnetic ground state among collinear orders", "method": {"name": "r²SCAN+U (U = 1 eV on V and 3 eV on W)", "program": "dft", "known_error": "On oxides and halides with a U in our tests, it told rightly whether a magnet has a net moment or is an antiferromagnet in 158 of 184, missed measured ordered moments by 0.3 μB on average, and gave an order to 10 of 11 that really have none. Its competing phases and elements may have used any of our builds. Put on one zero, their energies agreed within 0.13 meV per atom in nine of ten, but about one magnetic run in fifty ended in another state."}, "notes": ["The moments are spins alone, and a site's is that within a sphere whose radius is about 0.4 of its atom's shortest bond. That holds only a third to three quarters of a 4d or 5d ion's spin.", "The values with spin–orbit coupling rest on a further run, with no atom moved and the spins started along c. All the others leave it out.", "The gap in r²SCAN+U may be too narrow, but a U on Mo or W can also open a gap in a crystal that is really a metal.", "The magnetic orders were compared without spin–orbit coupling, which is strong on W, and can change which is lowest."], "caution": "Some of these results are doubtful; see the notes after them.", "structure": {"cell": {"a": 6.457, "c": 6.288}, "sites": [["V", "4a", 0, 0, 0], ["W", "4a", 0, 0, 0.4857], ["O", "8b", 0, 0.2037, 0.7487], ["O", "8b", 0, 0.194, 0.2487]], "relaxed_in": "r²SCAN+U (U = 1 eV on V and 3 eV on W)", "starting_structure": "a calculated one from the Alexandria database"}, "values": {"magnetic_order": "ferromagnetic", "kind_of_order_is_decided_in_this_method": true, "net_moment_μB_per_formula_unit": 3.0, "magnetisation_T": 0.53, "site_moments_μB": {"V": 1.56, "W": 0.5}, "with_spin_orbit": {"sizes_of_spin_moments_μB": {"V": 1.55, "W": 0.49}, "net_spin_moment_μB_per_formula_unit": 2.98}, "without_it_on_the_same_k_points": {"sizes_of_spin_moments_μB": {"V": 1.56, "W": 0.5}, "net_spin_moment_μB_per_formula_unit": 3.0}, "list_of_orders": [{"order": "parallel spins", "energy_meV_per_magnetic_atom": 0}, {"order": "spins opposed in half of the V–W pairs at 3.05 Å, 1/4 at 3.55 Å, 1/4 of the V–V pairs at 3.59 Å and 1/4 of the V–W pairs at 3.63 Å", "energy_meV_per_magnetic_atom": 8.6}, {"order": "spins opposed in none of the V–W pairs at 3.05 Å, 1/4 at 3.55 Å, 1/4 of the V–V pairs at 3.59 Å and 1/4 of the V–W pairs at 3.63 Å", "energy_meV_per_magnetic_atom": 9.2}, {"order": "spins opposed in all of the V–W pairs at 3.05 Å, half at 3.55 Å, half of the V–V pairs at 3.59 Å and half of the V–W pairs at 3.63 Å", "energy_meV_per_magnetic_atom": 13.8}, {"order": "V opposed to W (spins opposed in all of the V–W pairs at 3.05 Å, all at 3.55 Å, none of the V–V pairs at 3.59 Å and all of the V–W pairs at 3.63 Å)", "energy_meV_per_magnetic_atom": 19.2}]}, "ground_state": {"method": "r²SCAN+U", "program": "dft", "energy_above_hull_meV_per_atom": 22}, "notes_on_the_results": {"notes": ["By their coarse meshes of k-points, the list's energies can be several meV off.", "The crystal lies 22 meV per atom above another structure of this formula, one built by analogy with a form of CrWO₄, in space group Cmmm.", "This is the lowest state found from 15 collinear starts. The list's distances and energies, per V or W atom, are from rougher runs with fewer k-points, on the structure relaxed from parallel spins. With the two compared states relaxed and with the full k-points, the best other state (spins opposed in all of the V–W pairs at 3.05 Å, half at 3.55 Å, half of V–V at 3.59 Å and half of V–W at 3.63 Å) lies 3.9 meV per V or W atom higher. The gap depends on the magnetic order: on the k-points of the final runs in r²SCAN+U, an order with opposed spins at +3.9 meV per V or W atom has a gap about 0.5 eV wider than the given order's. The list leaves out further states, from +14.3 up.", "The best other state, which lay at +13.8 meV per V or W atom in the rougher runs, has relaxed into a structure that differs from the ground state's by a strain of up to 1.9% and shifts of up to 0.03 Å. A start with parallel spins that is relaxed from there reaches no clearly lower form.", "The electrons with a U may settle in several states, and this is the lowest that a search found in this cell."]}}